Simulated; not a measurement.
{"series": "Films of LuCu2 (space group Imma) with diffuse faces", "what_changes": "the face and the current's direction", "about": "These values are gathered from the members' own records, and the series may have further members that aren't given here. A pair of members is compared in the methods that have both. The methods disagree on it if two put it in opposite orders, each by more than any stated margin, and it's otherwise too close to tell if one is within that margin. Signs are counted likewise. A percentage is null where the mean size is within the margin. Agreement between methods doesn't show that they're right.", "quantities": [{"quantity": "the resistivity at 10 nm and 295 K, in µΩ cm", "methods_and_checks": ["Plane-wave PAW DFT, on perfect crystals, each at its functional's own 0 K lattice. Each film or square line is a flawless single crystal at 295 K, with the bulk's bands, and with walls that are assumed to scatter every electron diffusely. Grain boundaries, liners, surface states and confinement are left out, so the narrowest widths only show that model's limit. It's solved in the relaxation-time approximation, in which each state takes the transport time of the nearest patch of the Fermi surface in the bulk's full Boltzmann solution for scattering by phonons. A mean is over 192 evenly spread orientations, as for long grains in series. This model passed its lab check on elemental metals' films. With diffuse faces the main method differed from 16 measured rises in resistivity of thin single-crystal films, of 6 elemental metals and nearly all from one laboratory, by 39% on average (12 too low), where our limit for passing is 50%, and gave about half of the one magnet's. It differed from 12 less certain values by a factor of 1.5 on average. An earlier study of this model missed a stricter limit on more films. Lines are unchecked. No compound has a firm check. The indices count a conventional cell whose a, b and c are 4.22, 6.59 and 7.16 Å."], "members": [{"member": "(001), with the current along [100]", "r²SCAN": 15.7, "PBEsol": 14.9, "RPBE": 14.5, "r²SCAN with spin–orbit coupling": 16.2}, {"member": "(001), with the current at right angles to [100]", "r²SCAN": 26.0, "PBEsol": 23.9, "RPBE": 25.0, "r²SCAN with spin–orbit coupling": 27.4}, {"member": "(100), with the current along [010]", "r²SCAN": 24.8, "PBEsol": 22.6, "RPBE": 23.9, "r²SCAN with spin–orbit coupling": 26.3}, {"member": "(100), with the current at right angles to [010]", "r²SCAN": 35.6, "PBEsol": 33.5, "RPBE": 32.3, "r²SCAN with spin–orbit coupling": 38.5}, {"member": "(010), with the current along [100]", "r²SCAN": 15.0, "PBEsol": 14.2, "RPBE": 13.5, "r²SCAN with spin–orbit coupling": 15.4}, {"member": "(010), with the current at right angles to [100]", "r²SCAN": 34.0, "PBEsol": 32.5, "RPBE": 29.8, "r²SCAN with spin–orbit coupling": 36.2}, {"member": "(110), with the current along [1-11]", "r²SCAN": 31.9, "PBEsol": 30.5, "RPBE": 30.1, "r²SCAN with spin–orbit coupling": 33.8}, {"member": "(110), with the current at right angles to [1-11]", "r²SCAN": 32.7, "PBEsol": 31.1, "RPBE": 30.6, "r²SCAN with spin–orbit coupling": 34.7}, {"member": "(101), with the current along [11-1]", "r²SCAN": 28.7, "PBEsol": 27.1, "RPBE": 26.7, "r²SCAN with spin–orbit coupling": 30.5}, {"member": "(101), with the current at right angles to [11-1]", "r²SCAN": 27.5, "PBEsol": 25.7, "RPBE": 25.9, "r²SCAN with spin–orbit coupling": 29.2}, {"member": "(011), with the current along [100]", "r²SCAN": 15.3, "PBEsol": 14.5, "RPBE": 14.0, "r²SCAN with spin–orbit coupling": 15.7}, {"member": "(011), with the current at right angles to [100]", "r²SCAN": 31.3, "PBEsol": 29.7, "RPBE": 29.8, "r²SCAN with spin–orbit coupling": 33.3}, {"member": "(111), with the current along [1-10]", "r²SCAN": 27.2, "PBEsol": 26.1, "RPBE": 26.8, "r²SCAN with spin–orbit coupling": 28.5}, {"member": "(111), with the current at right angles to [1-10]", "r²SCAN": 31.7, "PBEsol": 30.1, "RPBE": 28.8, "r²SCAN with spin–orbit coupling": 33.9}], "agreement": {"margin": 0.3, "all methods": {"on_each_member's_sign": {"agree": 14, "disagree": 0}, "on_each_pair's_order": {"agree": 82, "disagree": 3, "too_close_to_tell": 6}}, "PBEsol against r²SCAN": {"on_each_member's_sign": {"agree": 14, "disagree": 0}, "on_each_pair's_order": {"agree": 88, "disagree": 0, "too_close_to_tell": 3}, "mean_difference": -1.5, "mean_absolute_difference_as_percent_of_the_mean_size": 5.6, "mean_absolute_difference_in_changes_between_members_as_percent_of_their_mean_size": 7.0}, "RPBE against r²SCAN": {"on_each_member's_sign": {"agree": 14, "disagree": 0}, "on_each_pair's_order": {"agree": 82, "disagree": 2, "too_close_to_tell": 7}, "mean_difference": -1.84, "mean_absolute_difference_as_percent_of_the_mean_size": 6.8, "mean_absolute_difference_in_changes_between_members_as_percent_of_their_mean_size": 14.4}, "r²SCAN with spin–orbit coupling against r²SCAN": {"on_each_member's_sign": {"agree": 14, "disagree": 0}, "on_each_pair's_order": {"agree": 88, "disagree": 0, "too_close_to_tell": 3}, "mean_difference": 1.59, "mean_absolute_difference_as_percent_of_the_mean_size": 5.9, "mean_absolute_difference_in_changes_between_members_as_percent_of_their_mean_size": 10.7}}}]}